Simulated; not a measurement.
{"title": "On chlorinated monoclinic HfO₂(-111), with 9.2 Cl per nm², one Hf atom takes 2 NH₂ in exchange for the surface's halide", "sort": "ligand exchange", "process": "A model of a step in thermal atomic layer etching. Materials and reagents are varied systematically, so this pair needn't be a known or workable etch.", "surface": "chlorinated monoclinic HfO₂(-111), with 9.2 Cl per nm². The reacting atom is one of the top Hf atoms, chosen for its bonds to Cl. As prepared it has 4 O and 3 Cl as neighbours, of which no Cl is terminal. But the starting surface here is a rebuilt form that a search found, 0.76 eV below the prepared one in r²SCAN+rVV10, in which the Hf atom has already come out onto the surface, 3.2 Å from its site, and has 5 Cl and 1 O as neighbours. Some O and Cl have also changed sites.", "notation": "Each energy is that of its equation's right side less the left, so it's negative where energy is released. What isn't in square brackets is a gas.", "series": [{"series": "On chlorides, heavier halides and chlorinated surfaces, a metal atom takes 2 NH₂ in exchange for the surface's halide", "what_changes": "the surface", "here": "chlorinated monoclinic HfO₂(-111), with 9.2 Cl per nm²"}, {"series": "On chlorinated monoclinic HfO₂(-111), with 9.2 Cl per nm², one Hf atom takes 2 of an anionic ligand in exchange for the surface's halide", "what_changes": "the ligand", "here": "NH₂"}, {"series": "On chlorinated monoclinic HfO₂(-111), with 9.2 Cl per nm², one Hf atom takes one NH₂ after another", "what_changes": "their number", "here": 2}], "method": {"slab": "The slab was cut from the bulk crystal, with 3 trilayers, of which the lowest is held. Some of the top layer's O were each exchanged for two Cl, at places that were sought with the learned potential PET-MAD and ranked in r²SCAN+rVV10. Its back has the same ending, which is held too. For this record DFT relaxed all but the 42 held atoms of the slab's 120 (Hf₃₆O₆₀Cl₂₄), in a periodic cell of 11.87 by 12.09 Å at 114° (1.31 nm²) that is 30 Å high.", "dft": "Plane-wave PAW DFT in our DFT code, with a cutoff of 570 eV (around which the plane waves fade out), the Γ point alone, Gaussian smearing of 0.02 eV and a dipole correction. Each gas is one molecule in a box, at the same cutoff. Structures were converged on r²SCAN+rVV10's own forces, to 0.03 eV/Å unless a doubt says otherwise, by our optimiser, in which a learned potential only chooses the next point. Each energy is then a single point with a search for lower electronic states, magnetic ones included. The values in HSE06-D3(BJ), rev-vdW-DF2, RPBE and ωB97M-V are such single points on r²SCAN+rVV10's structures, and not those methods' own minima or saddles. RPBE has no dispersion term, so can put a state that dispersion binds, as it does a large adsorbed molecule, far too high.", "search": "Each changed surface was searched with the potential PET-MAD-S 1.6, learned from r²SCAN without spin, with D3(BJ) added, in 288 to 576 relaxations from random starts, short hot dynamics, ligands placed anew and hops of anions. Only forms in which every ligand is whole and bonded to the reacting atom, and no other metal atom has moved by over 1.6 Å, were counted. Those counts include a deeper search, from new starts and with more moves of anions, for the starting surface, the surface with 1 NH₂ on its Hf atom and 1 Cl fewer, the surface with 2 NH₂ on its Hf atom and 2 Cl fewer and the surface without its Hf atom and 4 Cl. The prepared surface stays the start unless DFT puts another form over 0.1 eV lower. The vacancy was also searched without the limit on moves, which gained 0.1 eV at most. More starts were then made from these states' forms and their relatives' (with other ligands, or more or fewer, on this slab or a like one), and most were first relaxed and ranked with a second learned potential. Such a start led DFT to the given form of [the starting surface] and [the surface with 1 NH₂ on its Hf atom and 1 Cl fewer]. This record's counts and times leave out that ranking, and the starts that weren't kept. Molecules' shapes and spins were searched with the learned potential OrbMol-v2. DFT relaxed the lowest one or few of each, and its own lowest is given. A lower form may exist."}, "known_errors": ["This sort missed our check against the temperatures at which chlorosilanes and TiCl₄ begin to etch fluoride powders, which tests only an order. Over 17 cases, the energy of an atom's whole removal from one flat face in r²SCAN+rVV10 put 28 of 38 like pairs (74%) in the measured order, where the mark was 75% and chance gives 50%. Those cases rest on seven slabs, and no other ligand or sort of surface was tested.", "A search with twice the effort and another seed led DFT to a form of one of the changed surfaces over 0.1 eV lower in 11 of 46 repeated cases (by up to 1.33 eV). Those repeats were made without any deeper search. On halides, slabs with 1.5 to 2.1 times the atoms changed 12 cases' energies by 0.076 eV on average (2.1% of their mean size), and by at most 0.22. VASP, on the same structures and where it found the same total moments, changed 26 cases' energies by 0.035 eV on average (1.3% of their mean size), and by at most 0.18. A finer k-mesh changed 24 cases' energies by 0.007 eV on average (0.2% of their mean size), and by at most 0.08.", "With two or more ligands on the atom, one search alone can miss a far lower form. ", "Molecules and crystals passed our check of the changes between like cases, against measured or tabulated enthalpies, which include the vibrations that these energies lack. r²SCAN+rVV10's mean errors, with their shares of the enthalpies' mean size, were 0.17 eV (5%) for 19 sublimations of halides, 0.10 eV (9%) for 13 gaseous dimers and adducts, 0.31 eV (33%) for 9 gas reactions that each exchange two to four F for Cl (half of it from InF₃ alone) and 0.33 eV (35%) for 4 reactions that form gaseous acetylacetonates. In the first two groups its values mostly lie above the enthalpies. On r²SCAN+rVV10's structures the four shares were 4, 8, 50 and 52% in HSE06-D3(BJ); 11, 10, 39 and 46% in rev-vdW-DF2; 43, 42, 41 and 53% in RPBE; 4, 5, 35 and 24% in ωB97M-V.", "Energies are electronic ones, extrapolated to no smearing, with no zero-point, thermal or entropy terms and no spin–orbit coupling. They hold for this slab and coverage, and the slab's size wasn't varied for this case.", "These are differences between minima. No barrier was calculated, nor any decomposition of the ligands, and each gas is the one written molecule, though some would condense or form larger ones."], "doubts": ["Its Cl are crowded, as close as about 3 Å, so taking one off also releases strain."], "values": [{"quantity": "energy to take up the last ligand from its acid", "definition": "[the surface with 1 NH₂ on its Hf atom and 1 Cl fewer] + NH₃ → [the surface with 2 NH₂ on its Hf atom and 2 Cl fewer] + HCl", "eV": {"r²SCAN+rVV10": 0.54, "HSE06-D3(BJ)": 0.54, "rev-vdW-DF2": 0.51, "RPBE": 0.51, "ωB97M-V": 0.62}, "agreement": "The 4 methods with dispersion agree on the sign, and span 0.11 eV, or 20% of r²SCAN+rVV10's value. RPBE, without dispersion, has the same sign as r²SCAN+rVV10."}, {"quantity": "energy for the atom to leave with its ligands", "definition": "[the surface with 2 NH₂ on its Hf atom and 2 Cl fewer] → [the surface without its Hf atom and 4 Cl] + HfCl₂(NH₂)₂", "eV": {"r²SCAN+rVV10": 3.18, "HSE06-D3(BJ)": 3.39, "rev-vdW-DF2": 2.71, "ωB97M-V": 3.27}}, {"quantity": "energy for the atom to leave as its plain halide", "definition": "[the starting surface] → [the surface without its Hf atom and 4 Cl] + HfCl₄", "eV": {"r²SCAN+rVV10": 2.27, "HSE06-D3(BJ)": 2.53, "rev-vdW-DF2": 1.85, "RPBE": 0.02, "ωB97M-V": 2.51}, "agreement": "The 4 methods with dispersion agree on the sign, and span 0.68 eV, or 30% of r²SCAN+rVV10's value."}, {"quantity": "energy of the whole removal from this site", "definition": "[the starting surface] + 2 NH₃ → [the surface without its Hf atom and 4 Cl] + HfCl₂(NH₂)₂ + 2 HCl", "eV": {"r²SCAN+rVV10": 4.2, "HSE06-D3(BJ)": 4.43, "rev-vdW-DF2": 3.68, "RPBE": 1.9, "ωB97M-V": 4.33}, "agreement": "The 4 methods with dispersion agree on the sign, and span 0.75 eV, or 18% of r²SCAN+rVV10's value. RPBE, without dispersion, has the same sign as r²SCAN+rVV10."}], "notes": ["With 2 NH₂, 1 of the surface's own O has changed site. That state's energy includes this, on which the methods can differ much.", "With 2 NH₂, the Hf atom has moved 4.6 Å from its place in the rebuilt surface.", "Around the vacancy, 1 of the surface's own O has changed site. That state's energy includes this, on which the methods can differ much."], "states": {"about": "All of these are r²SCAN+rVV10's, unless a key names another method. An atom's number is its place in the cell, and a bonded neighbour is any atom within about 1.3 times the sum of the covalent radii. A slab's gap and edges are those of the whole thin slab at its k-points, surface states and underside included, so they aren't the material's own. Where a molecule has no bound empty level, its LUMO is a state of its box. The dipole is the whole cell's, and is positive where its positive end is on top. Numbers differ from state to state. Positions are those of the reacting atom, its ligands and their bonded neighbours, or of the atoms around a vacancy, with the vacuum along +z.", "each": [{"state": "the starting surface", "formula": "Hf₃₆O₆₀Cl₂₄", "other_starts_relaxed_by_dft_lie_higher_by_eV": [0.72, 0.72, 0.75, 0.76], "bonded_neighbours_Å": {"Hf107": "O104 2.06, Cl109 2.29, Cl110 2.34, Cl120 2.50, Cl114 2.52, Cl116 2.86"}, "bonds_that_tie_it_to_the_surface_Å": {"Hf107": [2.06, 2.5, 2.52, 2.86]}, "bader_charges_e": {"Hf107": 2.5}, "gap_eV": {"r²SCAN+rVV10": 3.55, "HSE06-D3(BJ)": 4.51}, "band_edges_from_the_vacuum_eV": {"r²SCAN+rVV10": {"highest_filled": -7.9, "lowest_empty": -4.36}, "HSE06-D3(BJ)": {"highest_filled": -8.5, "lowest_empty": -4.0}}, "dipole_e_Å": -0.1, "positions_Å": "O104 6.71 9.08 15.71; Hf107 6.29 8.54 17.65; Cl109 7.94 8.76 19.23; Cl110 4.61 7.65 19.00; Cl114 7.03 6.25 16.92; Cl116 3.93 8.69 16.04; Cl120 5.54 10.93 17.63"}, {"state": "the surface with 1 NH₂ on its Hf atom and 1 Cl fewer", "formula": "Hf₃₆NH₂O₆₀Cl₂₃", "other_starts_relaxed_by_dft_lie_higher_by_eV": [0.37, 0.42, 0.43, 0.44, 0.52, 0.58], "bonded_neighbours_Å": {"Hf107": "O104 2.06, N120 2.20, Cl109 2.30, Cl115 2.35, Cl113 2.58, Cl119 2.78"}, "bonds_that_tie_it_to_the_surface_Å": {"Hf107": [2.06, 2.58, 2.78]}, "ligands'_bonds_to_metal_atoms_Å": ["NH₂: N120–Hf101 2.30, N120–Hf107 2.20"], "rise_from_its_starting_place_Å": -0.04, "bader_charges_e": {"Hf107": 2.52, "N120": -1.38, "sum over the ligands": -0.59}, "gap_eV": {"r²SCAN+rVV10": 3.59, "HSE06-D3(BJ)": 4.55}, "dipole_e_Å": 0.01}, {"state": "the surface with 2 NH₂ on its Hf atom and 2 Cl fewer", "formula": "Hf₃₆N₂H₄O₆₀Cl₂₂", "other_starts_relaxed_by_dft_lie_higher_by_eV": [0.04, 0.07, 0.13, 0.19, 0.27], "bonded_neighbours_Å": {"Hf107": "N119 2.14, N122 2.15, O105 2.31, Cl112 2.33, Cl110 2.39, Cl114 2.62"}, "bonds_that_tie_it_to_the_surface_Å": {"Hf107": [2.31, 2.62]}, "ligands'_bonds_to_metal_atoms_Å": ["NH₂: N119–Hf107 2.14, N119–Hf108 2.25", "NH₂: N122–Hf102 2.26, N122–Hf107 2.15"], "rise_from_its_starting_place_Å": 0.31, "bader_charges_e": {"Hf107": 2.52, "N119": -1.41, "N122": -1.41, "sum over the ligands": -1.17}, "gap_eV": {"r²SCAN+rVV10": 3.62, "HSE06-D3(BJ)": 4.6}, "band_edges_from_the_vacuum_eV": {"r²SCAN+rVV10": {"highest_filled": -7.64, "lowest_empty": -4.02}, "HSE06-D3(BJ)": {"highest_filled": -8.26, "lowest_empty": -3.66}}, "dipole_e_Å": 0.15, "positions_Å": "Hf102 10.81 6.95 14.99; O105 9.58 5.29 15.66; Hf107 9.65 5.48 17.96; Hf108 10.59 3.46 15.26; Cl110 11.93 5.33 18.67; Cl112 8.68 5.62 20.07; Cl114 7.22 5.79 17.06; N119 9.94 3.43 17.42; H120 10.56 2.92 18.04; H121 9.04 2.93 17.46; N122 10.35 7.35 17.17; H123 11.19 7.69 17.63; H124 9.70 8.14 17.24"}, {"state": "NH₃", "formula": "NH₃", "bonded_neighbours_Å": {"H1": "N2 1.01"}, "bader_charges_e": {"H1": 0.35, "N2": -1.05}}, {"state": "HCl", "formula": "HCl", "bonded_neighbours_Å": {"H1": "Cl2 1.28"}, "bader_charges_e": {"H1": 0.29, "Cl2": -0.29}}, {"state": "the surface without its Hf atom and 4 Cl", "formula": "Hf₃₅O₆₀Cl₂₀", "other_starts_relaxed_by_dft_lie_higher_by_eV": [0.0, 0.34, 0.34, 0.5], "bonded_neighbours_Å": {"Cl115": "Hf94 2.48, Hf101 2.60", "O104": "Hf88 1.93, Hf101 1.98", "Hf101": "O104 1.98, O98 1.98, O77 2.00, O93 2.15, O87 2.29, Cl115 2.60", "Hf94": "O99 2.06, O85 2.11, O82 2.12, O93 2.16, O73 2.22, Cl115 2.48, Cl111 2.68", "Cl108": "Hf59 2.53, Hf89 2.55", "Cl109": "Hf95 2.54, Hf100 2.62", "Hf89": "O105 2.04, O80 2.05, O85 2.20, O83 2.25, O71 2.34, Cl114 2.38, Cl108 2.55", "Hf88": "O104 1.93, O84 2.08, O92 2.14, O79 2.20, O72 2.24, O87 2.26, Cl113 2.69"}, "gap_eV": {"r²SCAN+rVV10": 3.48, "HSE06-D3(BJ)": 4.45}, "dipole_e_Å": 0.34, "positions_Å": "Hf88 2.24 9.04 14.48; Hf89 7.80 5.41 14.71; Hf94 8.46 9.37 14.71; Hf101 5.12 10.62 14.81; O104 3.85 9.27 15.52; Cl108 5.81 6.82 13.96; Cl109 3.71 5.14 16.27; Cl115 6.57 9.03 16.29"}, {"state": "HfCl₂(NH₂)₂", "formula": "HfN₂H₄Cl₂", "bonded_neighbours_Å": {"Hf1": "N7 1.99, N4 2.00, Cl2 2.34, Cl3 2.34"}, "bader_charges_e": {"Hf1": 2.45, "Cl2": -0.67, "Cl3": -0.67, "N4": -1.34, "N7": -1.34}, "homo_lumo_gap_eV": {"r²SCAN+rVV10": 4.88, "HSE06-D3(BJ)": 5.9}, "positions_Å": "Hf1 8.76 8.54 8.41; Cl2 9.89 10.56 8.76; Cl3 9.25 7.60 6.32; N4 9.19 7.14 9.77; H5 9.89 6.42 9.68; H6 8.77 7.07 10.69; N7 6.82 8.91 8.68; H8 6.37 9.82 8.60; H9 6.11 8.21 8.85"}, {"state": "HfCl₄", "formula": "HfCl₄", "bonded_neighbours_Å": {"Hf1": "Cl5 2.30, Cl4 2.30, Cl2 2.30, Cl3 2.30"}, "bader_charges_e": {"Hf1": 2.39, "Cl5": -0.6}}]}, "run_times": ["r²SCAN+rVV10 relaxation in our DFT code, with the learned potential PET-MAD choosing the steps, 30 runs (115 to 124 atoms): 49 to 303 s each on 16 vCPUs (AMD EPYC, AMD EPYC 9755, Intel Xeon).", "r²SCAN+rVV10 single point in our DFT code, with a search for lower electronic states, 30 runs (115 to 124 atoms): 109 to 600 s each on 16 vCPUs (AMD EPYC, AMD EPYC 9755, Intel Xeon, Intel Xeon 6975P-C).", "search for low forms with the learned potential PET-MAD and D3(BJ), 6 runs (115 to 124 atoms): 1,010 to 6,003 s each on 16 vCPUs (AMD EPYC, Intel Xeon).", "search for low forms with the learned potential PET-MAD and D3(BJ), 3 runs (115 to 120 atoms): 1,703 to 2,134 s each on 32 vCPUs (AMD EPYC, Intel Xeon).", "rev-vdW-DF2 single point in our DFT code, with a search for lower electronic states, 5 runs (115 to 124 atoms): 59 to 175 s each on 16 vCPUs (AMD EPYC, AMD EPYC 9755).", "RPBE single point in our DFT code, with a search for lower electronic states, 5 runs (115 to 124 atoms): 42 to 152 s each on 16 vCPUs (AMD EPYC, AMD EPYC 9755, Intel Xeon 6975P-C).", "HSE06-D3(BJ) single point in our DFT code, with a search for lower electronic states, 3 runs (120 to 124 atoms): 22 to 24 s each on one H100.", "ωB97M-V single point in our DFT code, with a search for lower electronic states, 3 runs (120 to 124 atoms): 77 to 86 s each on one H100.", "search for a molecule's low forms with the learned potential OrbMol-v2, 4 runs (2 to 9 atoms): 9 to 19 s each on 8 vCPUs (AMD EPYC, Intel Xeon).", "r²SCAN+rVV10 relaxation of a molecule in our DFT code, with the learned potential OrbMol-v2 choosing the steps, 4 runs (2 to 9 atoms): 13 to 50 s each on 16 vCPUs (AMD EPYC, Intel Xeon).", "r²SCAN+rVV10 single point of a molecule in our DFT code, with a search for lower electronic states, 4 runs (2 to 9 atoms): 37 to 109 s each on 8 vCPUs (AMD EPYC, Intel Xeon).", "rev-vdW-DF2 single point of a molecule in our DFT code, with a search for lower electronic states, 4 runs (2 to 9 atoms): 21 to 96 s each on 8 vCPUs (AMD EPYC, Intel Xeon).", "RPBE single point of a molecule in our DFT code, with a search for lower electronic states, 4 runs (2 to 9 atoms): 9 to 30 s each on 8 vCPUs (AMD EPYC, Intel Xeon).", "HSE06-D3(BJ) single point of a molecule in our DFT code, with a search for lower electronic states, 2 runs (2 to 4 atoms): 17 to 54 s each on 8 vCPUs (AMD EPYC, Intel Xeon).", "ωB97M-V single point of a molecule in our DFT code, with a search for lower electronic states, 2 runs (2 to 4 atoms): 60 to 191 s each on 8 vCPUs (AMD EPYC, Intel Xeon).", "HSE06-D3(BJ) single point in our DFT code, with a search for lower electronic states (115 atoms): 23 s on one H200.", "ωB97M-V single point in our DFT code, with a search for lower electronic states (115 atoms): 60 s on one H200.", "HSE06-D3(BJ) single point of a molecule in our DFT code, with a search for lower electronic states, 2 runs (5 to 9 atoms): 12 s each on one H100.", "ωB97M-V single point of a molecule in our DFT code, with a search for lower electronic states (9 atoms): 19 s on one H100.", "ωB97M-V single point of a molecule in our DFT code, with a search for lower electronic states (5 atoms): 16 s on one H200.", "HSE06-D3(BJ) single point in our DFT code, with a search for lower electronic states (115 atoms): 547 s on 16 vCPUs (AMD EPYC).", "ωB97M-V single point in our DFT code, with a search for lower electronic states (115 atoms): 2,744 s on 16 vCPUs (AMD EPYC)."]}